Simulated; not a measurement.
{"formula": "Na8Sb2Po", "space_group": "Immm", "property": "Mössbauer parameters", "of": {"nucleus": "121Sb"}, "method": {"name": "r²SCAN+rVV10", "program": "dft", "known_error": "In our tests its isomer shifts missed 16 measured ones by 0.5 mm/s on average, and its quadrupole couplings missed 83 measured ones of various elements, three of them Sb's, by 10% in the median."}, "notes": ["The parameters are for atoms at rest. Velocities are for the γ ray of 37.13 keV. The coupling is eQVzz, for the ground level's tabulated quadrupole moment Q of −543 mb (Stone, IAEA, INDC(NDS)-0833, 2021).", "The isomer shift is against InSb, from the density at the nucleus by a straight line that is fitted to the measured shifts of 16 sites. In our tests that line put InSb itself at +0.47 mm/s, and not at zero. How well it ranks similar crystals hasn't been tested.", "Spin–orbit coupling is left out, which can move the gradients at and beside Sb and Po. In our tests it moved some heavy elements' by next to nothing, and Bi's in Bi₂Se₃ by over half.", "The remaining notes are on the crystal's structure and ground state.", "Nearly all the compounds of Po from which the hull is built are copies of like elements' compounds, so a missing competing phase is likelier than usual.", "Without spin–orbit coupling, a narrow gap in r²SCAN+rVV10 of a compound of Sb, Te, Hg or Tl can be too wide as well as too narrow."], "structure": {"cell": {"a": 5.227, "b": 7.487, "c": 15.721}, "sites": [["Na", "4g", 0, 0.2891, 0], ["Na", "4i", 0, 0, 0.177], ["Na", "8l", 0, 0.2299, 0.3422], ["Sb", "4j", 0.5, 0, 0.3211], ["Po", "2b", 0, 0.5, 0.5]], "relaxed_in": "r²SCAN+rVV10", "starting_structure": "a guess, made by putting other elements into another crystal's structure, with its cell estimated from like compounds, by learned potentials and a fit to DFT's volumes"}, "values": {"sites": {"Sb": {"isomer_shift_mm_per_s": 1.27, "quadrupole_coupling_mm_per_s": 2.25, "Vzz_1e21_V_per_m2": -5.13, "asymmetry": 0.37, "Vzz_axis": "along a"}}}, "ground_state": {"method": "r²SCAN+rVV10", "program": "dft", "energy_above_hull_meV_per_atom": 9, "magnetic_order": "none"}, "notes_on_the_results": {"notes": ["By Löwdin's projections, Sb's valence shell holds 1.74 s and 4.79 p electrons, of which the p orbital along the axis of Vzz holds 1.62 electrons, and the two across it 1.59 each on average. These counts move charge from anions to cations, so they compare only between sites with like neighbours, and to about 0.03 electron. In our tests an imbalance of under 0.2 electron followed the gradient poorly. In a few test crystals an s electron was worth about −19 mm/s of shift, and a p electron +1."]}, "run_times": {"this_property": ["r²SCAN+rVV10 single point with electric field gradients (11 atoms, 135 k-points): 37 s on 4 vCPUs (Intel Xeon).", "r²SCAN+rVV10 single point (11 atoms, 135 k-points): 47 s on 4 vCPUs (Intel Xeon).", "Together these used 5.6 vCPU-minutes."]}}